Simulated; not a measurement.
{"formula": "ScVCu4Zn2", "space_group": "P4/mmm", "property": "magnetic moments under pressure", "method": {"name": "r²SCAN, from cells of slightly less and more volume with the shape and atoms relaxed, at 0 K", "program": "dft", "known_error": "In our tests of r²SCAN on three strongly magnetic metals, the net moment's fall with pressure was within 12% of the measured one in two of them, but three times too small in YFe₂, and in 29 crystals whose d ln m/d ln V was 1 or more, another meta-GGA found no magnetic order in half, and typically differed by a factor of two in the rest."}, "caution": "The crystal's structure or ground state is in some doubt; see the notes after the results.", "values": {"log_moment_slope_with_log_volume": 2.35, "hydrostatic_bulk_modulus_GPa": 123}, "structure": {"cell": {"a": 4.253, "c": 5.958}, "sites": [["Sc", "1a", 0, 0, 0], ["V", "1d", 0.5, 0.5, 0.5], ["Cu", "4i", 0, 0.5, 0.2689], ["Zn", "1b", 0, 0, 0.5], ["Zn", "1c", 0.5, 0.5, 0]], "relaxed_in": "r²SCAN", "starting_structure": "a calculated one from the Open Quantum Materials Database"}, "ground_state": {"method": "r²SCAN", "program": "dft", "energy_above_hull_meV_per_atom": 71, "magnetic_order": "antiferromagnetic"}, "notes_on_the_results": {"notes": ["With 2% less and more volume (steps of 0.02 in ln V), and the shape and atoms relaxed, in the same magnetic order, the pressure changes by +2.57 and −2.33 GPa, which is a bulk modulus of 123 GPa. Each 1% of volume changes a by 0.35% and c by 0.30%.", "The integral of the spin density's size, which is 0.27 μB per atom, changes by −4.80% when squeezed and by +4.60% when stretched, so d ln m/d ln V is 2.35.", "The remaining notes are on the crystal's structure and ground state.", "Only some starts reach its moments, and DFT often gives such a metal moments that the real one lacks, so this one's may not be real."]}, "run_times": {"this_property": ["r²SCAN relaxation in a fixed cell, 5 runs (16 atoms, 432 k-points, spin-polarised): from 14 s (1 step) to 69 s (3 steps) on 16 vCPUs, summing to 3.0 min."]}}